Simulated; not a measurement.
{"formula": "Be2Si2As3P", "space_group": "C2", "property": "point defect", "of": {"defect": "P vacancy"}, "method": {"name": "DD-RSH-CAM supercell at one k-point, with the atoms held where r²SCAN left them after a search in PBEsol, and corrected for its size", "program": "VASP 6.6.1, with our DFT code for the band gap and the permittivities, and pydefect 0.10.1 for the correction", "known_error": "Seven anion vacancies' levels were 0.2 eV from measured ones on average."}, "notes": ["Charges from +3 to −1 were calculated, in a supercell of 48 atoms whose images lie 9.9 Å apart. There, at one mean-value k-point, away from Γ, VASP relaxed twelve defect structures with PBEsol, and then, with r²SCAN, the best at each charge that the defect held. A relaxation stops, often at its first step in the second functional, once it is predicted to gain under 4 meV more in the first or 8 meV in the second, and that gain is counted. One that runs out of steps may have up to 50 meV left. The size correction (after Kumagai and Oba) uses a static permittivity of 10.3 to 10.7 by axis.", "The remaining notes are on the crystal's structure and ground state.", "The gap in r²SCAN is typically 20 to 30% too narrow, by our tests."], "structure": {"cell": {"a": 11.766, "b": 5.283, "c": 5.275, "beta": 116.52}, "sites": [["Be", "4c", 0.1219, 0, 0.8638], ["Si", "4c", 0.1232, 0.5138, 0.379], ["As", "2a", 0, 0.2419, 0], ["As", "4c", 0.25, 0.2577, 0.7682], ["P", "2b", 0, 0.7697, 0.5]], "relaxed_in": "r²SCAN", "starting_structure": "a calculated one from the Open Quantum Materials Database"}, "values": {"host_band_gap_eV": 1.65, "stable_charges": [1, 0, -1], "transition_levels": [{"charges": "+1/0", "above_valence_band_eV": 0.96, "below_conduction_band_eV": 0.69}, {"charges": "0/-1", "above_valence_band_eV": 1.5, "below_conduction_band_eV": 0.15}]}, "ground_state": {"method": "r²SCAN", "program": "our DFT code", "energy_above_hull_meV_per_atom": 4, "magnetic_order": "none"}, "notes_on_the_results": {"notes": ["VASP then ran DD-RSH-CAM on three of the defect's structures and on the perfect cell, with the atoms held. Those are the states that were stable in r²SCAN or might become so, and the hybrid hasn't tested any other charge. The valence-band top is the perfect cell's highest level, moved by r²SCAN's step from its k-point to the true top, and the gap of 1.7 eV is DD-RSH-CAM's by our DFT code. DD-RSH-CAM's share of exact exchange falls from 100% at short range to 11% at long range, which is the inverse of the crystal's electronic permittivity, and is half way between at 0.4 Å.", "As the Fermi level rises through the gap, the defect's charge goes from +1 to 0, then −1. (+1/0) lies 0.96 eV above the valence-band top and 0.69 eV below the conduction-band bottom. (0/−1) lies 1.50 eV above the valence-band top and 0.15 eV below the conduction-band bottom.", "Counting from the valence-band top, the study from r²SCAN's energies, in HSE06's gap of 1.6 eV, has (+1/0) at 0.95 eV; (0/−1) at 1.49 eV. That puts (+1/0) 0.66 eV and (0/−1) 0.11 eV below HSE06's conduction-band bottom.", "At a charge of +1, its 2 nearest Be (at first 2.18 Å away) move about 0.35 Å outwards, and its 2 nearest Si (at first 2.27 Å away) move about 0.2 Å inwards. At a charge of 0, with one unpaired electron and 64% of the atoms' spin on two Si and two As, its 2 nearest Be (at first 2.18 Å away) move about 0.3 Å outwards, and its 2 nearest Si (at first 2.27 Å away) move about 0.2 Å inwards. At a charge of −1, its 2 nearest Be (at first 2.18 Å away) move by up to 0.3 Å outwards and 0.3 Å inwards, and its 2 nearest Si (at first 2.27 Å away) move about 0.3 Å inwards."]}, "run_times": {"this_property": ["Our DFT code, r²SCAN DFPT permittivity and Born charges with their ground state (8 atoms, 147 k-points, 9×9×9 k-mesh for the density and further k-points of its own for the field's response): 72 s on 16 vCPUs (AMD EPYC).", "Our DFT code, RPA@r²SCAN dielectric matrix at one q-point with its ground state (8 atoms, 6 k-points, 1,317 empty bands, 150 eV screening cutoff): 24 s on 16 vCPUs (AMD EPYC).", "Our DFT code, DD-RSH-CAM single point (8 atoms, 5×5×5 k-mesh): 69 s on 16 vCPUs (AMD EPYC).", "Our DFT code, DD-RSH-CAM's screened stand-in single point with band energies (8 atoms, 5×5×5 k-mesh, bands at 1 k-point): 81 s on 16 vCPUs (AMD EPYC).", "Our DFT code, r²SCAN single point (8 atoms, 60 k-points): 9 s on 4 vCPUs (AMD EPYC).", "Our DFT code, HSE06 single point with band energies, 2 runs (8 atoms, 5×5×5 k-mesh, bands at 1 k-point): 63 to 67 s each on 16 vCPUs (AMD EPYC).", "Our DFT code, r²SCAN single point with band energies (8 atoms, 128 k-points, bands at 4 k-points): 13 s on 4 vCPUs (AMD EPYC).", "Our DFT code, r²SCAN DFPT Γ-point phonons, permittivity and Born charges with their ground state (8 atoms, 147 k-points, 9×9×9 k-mesh for the density and further k-points of its own for the field's response): 96 s on 16 vCPUs (AMD EPYC).", "pydefect, finite-size charge corrections, 13 runs: 2 to 3 s each on 4 vCPUs, summing to 32 s.", "Its runs, timed or not, include those on the perfect crystal, and the semilocal search for the defect's structures."]}}